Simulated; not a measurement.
{"formula": "LaZrAs2", "space_group": "R-3m", "property": "Bader charges", "method": {"name": "r²SCAN, with Bader's analysis of the density", "program": "our DFT code", "known_error": "In our tests on over 100 crystals, our DFT code's and VASP's mean charges of an element differed by 0.01 e in the median, and by about 0.3 e at most, in perchlorates, where our DFT code's match a calculation with all the electrons."}, "notes": ["A Bader charge is not an oxidation state: in a salt it's usually smaller, and in an alloy it also counts how the atoms share the space.", "Our own script averages the atoms' charges, and gives any maximum of the density on a bond between two like atoms of a non-metal or metalloid to those atoms.", "Electrons between the atoms, as in an electride, count as an atom's unless the density has a maximum there."], "values": {"mean_charges_e": {"La": 1.55, "Zr": 1.75, "As": -1.65}, "mean_basin_volumes_Å3": {"La": 22.2, "Zr": 15.2, "As": 30.0}}, "structure": {"cell": {"a": 4.066, "c": 20.396}, "sites": [["La", "3a", 0, 0, 0], ["Zr", "3b", 0, 0, 0.5], ["As", "6c", 0, 0, 0.2401]], "relaxed_in": "r²SCAN", "starting_structure": "a calculated one from the Alexandria database"}, "ground_state": {"method": "r²SCAN", "program": "our DFT code", "energy_above_hull_meV_per_atom": 31, "magnetic_order": "none"}, "run_times": {"this_property": ["Our DFT code, r²SCAN single point with Bader charges (4 atoms, 2,048 k-points): 18 s on 4 vCPUs (AMD EPYC)."]}}